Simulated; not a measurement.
{"formula": "Ba4SrCa3", "space_group": "Pmn2_1", "property": "electric field gradients and quadrupole couplings", "method": {"name": "r²SCAN", "program": "dft", "known_error": "In our tests on 74 crystals, none a known magnet or with a U, 83 quadrupole couplings lay typically 10% from the measured ones, but small ones can be far off, and in four salts with nearly degenerate d orbitals Fe's Mössbauer splittings were mostly 1.6 to 3 times too large."}, "notes": ["The gradients are those of the magnetic state, whose order, uneven filling of the orbitals or slight distortion can give a site a gradient or an asymmetry that the structure's symmetry forbids."], "caution": "Some of these results are doubtful; see the notes after them.", "values": {"sites": null}, "structure": {"cell": {"a": 13.807, "b": 8.681, "c": 7.435}, "sites": [["Ba", "2a", 0, 0.1166, 0], ["Ba", "2a", 0, 0.6356, 0.0158], ["Ba", "4b", 0.2448, 0.6354, 0.6622], ["Sr", "2a", 0, 0.3675, 0.5113], ["Ca", "2a", 0, 0.8842, 0.4948], ["Ca", "4b", 0.2452, 0.1171, 0.6667]], "relaxed_in": "r²SCAN", "starting_structure": "a calculated one from the Alexandria database"}, "ground_state": {"method": "r²SCAN", "program": "dft", "energy_above_hull_meV_per_atom": 0, "magnetic_order": "ferrimagnetic", "kind_of_order_is_decided_in_this_method": false}, "notes_on_the_results": {"notes": ["The gradients are for atoms at rest. Vzz is the tensor's principal value of largest size, in 10²¹ V/m², and η its asymmetry. C_Q is the size of eQVzz/h, for ¹³⁷Ba, which has spin 3/2 and Q = +236 mb (Stone, IAEA, INDC(NDS)-0833, 2021). A site's number counts its element's sites in the structure's order. None is given as a value, since a gradient at Ba didn't settle.", "The gradient at Ba1 didn't settle, since its Vzz of about −2.61 changes by 2.11 on a coarser mesh of k-points.", "The gradient at Ba2 didn't settle, since its Vzz of about −3.56 changes by 1.11 on a coarser mesh of k-points.", "The gradient at Ba3 didn't settle, since its Vzz of about +3.52 changes by 1.33 on a coarser mesh of k-points.", "Vzz at other sites: Sr +1.74, Ca1 +0.67, Ca2 +0.69. Vzz at Sr and Ca is unsure, since it changes much with the k-points.", "At another element's site that isn't called unsure, a coarser mesh of k-points may change the gradient by up to a quarter, or by 0.04 × 10²¹ V/m² where it is small.", "The remaining notes are on the crystal's structure and ground state.", "The magnetic order is undecided, since a rougher run with opposed spins, which are slight within the atomic spheres, ended near or below parallel spins and wasn't followed up. DFT often gives a metal weak moments that the real one lacks, so this one's may not be real."]}, "run_times": {"this_property": ["r²SCAN single point with electric field gradients (16 atoms, 224 k-points, spin-polarised): 17 min on 32 vCPUs (AMD EPYC).", "r²SCAN single point with electric field gradients (16 atoms, 108 k-points, spin-polarised): 11 min on 16 vCPUs (AMD EPYC).", "Together these used 12 vCPU-hours."]}}